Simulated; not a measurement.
{"formula": "SrCd5Cl12", "space_group": "C2/m", "property": "relaxed structure and formation energy", "method": {"name": "r²SCAN+rVV10", "program": "dft", "known_error": "On layered crystals in our tests, it missed measured formation enthalpies by 0.08 eV per atom and volumes by 1.9% on average. Its competing phases and elements may have used any of our builds. Put on one zero, their energies agreed within 0.13 meV per atom in nine of ten, but about one magnetic run in fifty ended in another state."}, "notes": ["A learned potential took the relaxation's first steps, and DFT finished it. No distortion of lower symmetry was looked for, except any that an order of spins or orbitals brings, so the crystal may be unstable against one.", "The hull is built from a list of measured and predicted phases of these elements, in the same method. Most of those were relaxed by a learned potential and then loosely by DFT, which in a few left the potential's cell as it was.", "A label such as Cd1 counts that element's sites, in the structure's order.", "The formation energy is relative to fcc Sr (ferromagnetic in r²SCAN+rVV10, unlike the real metal; the moments lower that metal by about 8 meV per Sr atom), hcp Cd and Cl₂ molecules.", "Our list of phases has no other structure of this formula, so none was compared.", "The gap of a halide in r²SCAN+rVV10 is typically 25 to 35% too narrow, by our tests."], "caution": "Some of these results are doubtful; see the notes after them.", "values": {"formation_energy_eV_per_atom": -1.649, "energy_above_hull_meV_per_atom": 31, "cohesive_energy_eV_per_atom": 3.0, "band_gap_eV": 4.19, "density_g_per_cm3": 3.87, "volume_Å3_per_atom": 25.61, "magnetic_order": "none", "dimensions_of_bonding": 2, "is_polar": false, "nearest_neighbours_Å": {"Cd–Cl": 2.63, "Sr–Cl": 2.86}, "neighbours": {"Sr": "6 Cl at 2.86 Å [SrCl₆ octahedron, angles 85 to 95°]", "Cd1, Cd2 and Cd3": "6 Cl at 2.63 to 2.67 Å [CdCl₆ octahedron, angles 84 to 95°]", "Cl1 and Cl3": "3 Cd at 2.65 to 2.67 Å", "Cl2 and Cl4": "2 Cd at 2.63 Å and 1 Sr at 2.86 Å"}, "shortest_distances_of_other_pairs_Å": {"Cd–Cd": 3.91, "Sr–Cd": 3.91}, "lowest_mixture_of_other_formulas": [{"formula": "CdCl2", "space_group": "R-3m", "share_of_atoms": 0.833, "formation_energy_eV_per_atom": -1.429, "structure_is_from": "the Materials Project"}, {"formula": "SrCl2", "space_group": "Pnma", "share_of_atoms": 0.167, "formation_energy_eV_per_atom": -2.932, "structure_is_by_analogy": true}], "energy_above_that_mixture_meV_per_atom": 31}, "structure": {"cell": {"a": 6.776, "b": 11.736, "c": 11.809, "beta": 101.03}, "sites": [["Sr", "2a", 0, 0, 0], ["Cd", "2d", 0, 0.5, 0.5], ["Cd", "4g", 0, 0.3333, 0], ["Cd", "4h", 0, 0.1665, 0.5], ["Cl", "4i", 0.1249, 0, 0.3779], ["Cl", "4i", 0.3179, 0, 0.8715], ["Cl", "8j", 0.1275, 0.3339, 0.3807], ["Cl", "8j", 0.2232, 0.1804, 0.1287]], "relaxed_in": "r²SCAN+rVV10", "before_relaxation": {"source": "a calculated one from the Alexandria database", "space_group": "C2/m", "cell": {"a": 6.89, "b": 11.955, "c": 12.739, "beta": 90.16}, "sites": [["Sr", "2a", 0, 0, 0], ["Cd", "2d", 0, 0.5, 0.5], ["Cd", "4g", 0, 0.3334, 0], ["Cd", "4h", 0, 0.1666, 0.5], ["Cl", "4i", 0.1656, 0, 0.3894], ["Cl", "4i", 0.3587, 0, 0.8825], ["Cl", "8j", 0.1666, 0.3336, 0.3904], ["Cl", "8j", 0.1801, 0.1795, 0.1172]]}}, "notes_on_the_results": {"notes": ["Through its 6 Cl, Sr shares edges with 6 Cd. Through their 6 Cl, Cd1 and Cd3 each share edges with 6 Cd. Through its 6 Cl, Cd2 shares edges with 3 Sr and 3 Cd.", "The strongest bonds, judged by their lengths, form layers, and the shortest contact between those is Cl–Cl at 3.64 Å.", "The SrCl₂ in the mixture lies 9 meV per atom below a measured form, which is in space group Fm-3m (COD 1541509).", "No moments survive from a start with parallel spins.", "Whether the band gap is direct is left open, since the calculated cell is nearly 3 copies of a smaller one, whose bands it folds together."]}, "run_times": {"relaxation_and_ground_state": ["The learned potential PET-MAD, first guess at the structure, which DFT may not use (18 atoms): 15 s on 4 vCPUs (AMD EPYC).", "r²SCAN+rVV10 single point (18 atoms, 24 k-points, spin-polarised): 13 s on 16 vCPUs (Intel Xeon).", "r²SCAN+rVV10 relaxation, 3 runs (18 atoms): from 8 s (24 k-points, 2 steps) to 19 s (108 k-points, 2 steps) on 16 vCPUs (Intel Xeon), summing to 44 s.", "r²SCAN+rVV10 single point with band energies, 2 runs (18 atoms, 24 k-points): 15 s (bands at 35 k-points) and 24 s (bands at 77 k-points) on 16 vCPUs (Intel Xeon).", "Together these used 27 vCPU-minutes."]}}